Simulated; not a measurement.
{"formula": "YAgF4", "space_group": "I4_1/amd", "property": "relaxed structure and formation energy", "method": {"name": "r²SCAN", "program": "dft", "known_error": "On oxides and halides in our tests, it missed measured formation enthalpies by 0.07 eV per atom and volumes by 1% on average. Its competing phases and elements may have used any of our builds. Put on one zero, their energies agreed within 0.13 meV per atom in nine of ten, but about one magnetic run in fifty ended in another state."}, "notes": ["A learned potential took the relaxation's first steps, and DFT finished it. No distortion of lower symmetry was looked for, except any that an order of spins or orbitals brings, so the crystal may be unstable against one.", "The hull is built from a list of measured and predicted phases of these elements, in the same method. Most of those were relaxed by a learned potential and then loosely by DFT, which in a few left the potential's cell as it was.", "In our tests the cohesive energies of 22 transition metals missed by 0.4 eV per atom on average, and a compound carries its elements' errors in proportion.", "The formation energy is relative to fcc Ag, hcp Y (ferromagnetic in r²SCAN, unlike the real metal; the moments lower that metal by about 40 meV per Y atom) and F₂ molecules.", "r²SCAN puts Cu's and Ag's filled d levels too high, so such a compound's gap is typically 1 to 2 eV too narrow, and can close."], "values": {"formation_energy_eV_per_atom": -3.336, "energy_above_hull_meV_per_atom": 50, "cohesive_energy_eV_per_atom": 5.09, "band_gap_eV": 3.1, "gap_is_direct": true, "least_direct_gap_eV": 3.1, "density_g_per_cm3": 5.35, "volume_Å3_per_atom": 14.12, "magnetic_order": "none", "dimensions_of_bonding": 3, "is_polar": false, "nearest_neighbours_Å": {"Y–F": 2.3, "Ag–F": 2.51}, "neighbours": {"Ag": "8 F at 2.51 Å [AgF₈ cube]", "Y": "8 F at 2.30 Å [YF₈ cube]", "F": "2 Y at 2.30 Å and 2 Ag at 2.51 Å"}, "shortest_distances_of_other_pairs_Å": {"Ag–Ag": 3.88, "Ag–Y": 3.88, "Y–Y": 3.88}, "lowest_mixture_of_other_formulas": [{"formula": "YF3", "space_group": "Pnma", "share_of_atoms": 0.667, "formation_energy_eV_per_atom": -4.486, "structure_is_from": "the Materials Project"}, {"formula": "AgF", "space_group": "P6_3/mmc", "share_of_atoms": 0.333, "formation_energy_eV_per_atom": -1.159, "structure_is_from": "our own calculations"}], "energy_above_that_mixture_meV_per_atom": 41}, "structure": {"origin_choice": 2, "cell": {"a": 5.619, "c": 10.729}, "sites": [["Ag", "4a", 0, 0.75, 0.125], ["Y", "4b", 0, 0.25, 0.375], ["F", "16f", 0.2822, 0, 0]], "relaxed_in": "r²SCAN", "before_relaxation": {"source": "a calculated one from the Open Quantum Materials Database", "space_group": "I4_1/amd", "origin_choice": 2, "cell": {"a": 5.435, "c": 10.734}, "sites": [["Ag", "4a", 0, 0.75, 0.125], ["Y", "4b", 0, 0.25, 0.375], ["F", "16f", 0.2764, 0, 0]]}}, "notes_on_the_results": {"notes": ["Through its 8 F, Ag shares edges with 4 Ag and 8 Y. Through its 8 F, Y shares edges with 8 Ag and 4 Y.", "The crystal lies 50 meV per atom above another structure of this formula, one built by analogy with a form of KGdF₄, in space group Pnma. That structure has a formation energy of −3.386 eV per atom and 13.0 Å³ per atom, and is listed with 24 atoms in its primitive cell. On its own mesh of k-points, that structure's gap is 2.9 eV in r²SCAN.", "The AgF in the mixture lies 20 meV per atom below a measured form, which is in space group Fm-3m (COD 9008598).", "No moments survive from a start with parallel spins.", "The band gap is direct, at Γ."]}, "run_times": {"relaxation_and_ground_state": ["The learned potential PET-MAD, first guess at the structure, which DFT may not use (12 atoms): 16 s on 4 vCPUs (AMD EPYC).", "r²SCAN single point (12 atoms, 75 k-points, spin-polarised): 9 s on 4 vCPUs (AMD EPYC).", "r²SCAN relaxation (12 atoms, 75 k-points, 6 steps): 10 s on 4 vCPUs (AMD EPYC).", "r²SCAN relaxation (12 atoms, 245 k-points, 2 steps): 4 s on 16 vCPUs (AMD EPYC).", "r²SCAN single point with band energies, 2 runs (12 atoms, 75 k-points): 6 s (bands at 3 k-points) and 11 s (bands at 61 k-points) on 4 vCPUs (AMD EPYC).", "Together these used 4.5 vCPU-minutes."]}}